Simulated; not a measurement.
{"formula": "CsPO2Cl2", "space_group": "Pnma", "property": "band gap", "method": {"name": "HSE06, without phonons or spin–orbit coupling, but for the values that name the coupling", "program": "dft"}, "notes": ["HSE06's band edges were sought on its k-mesh, at points where the ground state's bands lie at or near their edges, and where its own levels pointed to a narrower gap. So a place that symmetry doesn't fix is usually taken from those bands, and is only rough.", "Coordinates of k are in the reciprocal axes of the conventional cell."], "values": {"band_gap_eV": 6.33, "gap_type": "indirect, but nearly direct", "valence_top_at": "near k = (0.39, 0, 0)", "conduction_bottom_at": "Γ", "least_direct_gap_eV": 6.36, "least_direct_gap_at": "Γ", "band_gap_with_spin_orbit_eV": 6.33}, "structure": {"cell": {"a": 9.937, "b": 6.622, "c": 8.695}, "sites": [["Cs", "4c", 0.1309, 0.25, 0.1695], ["P", "4c", 0.1026, 0.25, 0.7208], ["O", "8d", 0.1056, 0.0534, 0.8013], ["Cl", "4c", 0.2559, 0.25, 0.5594], ["Cl", "4c", 0.4384, 0.25, 0.9263]], "relaxed_in": "r²SCAN", "starting_structure": "a guess, made by putting other elements into another crystal's structure, and relaxing or resizing it with learned potentials"}, "ground_state": {"method": "r²SCAN", "program": "dft", "energy_above_hull_meV_per_atom": 0, "band_gap_eV": 5.26, "magnetic_order": "none"}, "notes_on_the_results": {"notes": ["At their nearest, the two edges' k-points lie 0.25 Å⁻¹ apart.", "Spin–orbit coupling doesn't change the gap in r²SCAN on this structure, and so is taken not to change HSE06's."], "on_the_method": {"known_error": "In our tests on 19 crystals other than halides to which it gave over 6 eV, HSE06 missed the measured gap, mostly an edge of absorption, by 0.65 eV on average, and was usually too narrow."}}, "run_times": {"this_property": ["HSE06 single point with band energies (24 atoms, 12 k-points, bands at 7 k-points): 31 s on 16 vCPUs (Intel Xeon).", "r²SCAN+SOC single point with band energies (24 atoms, 24 k-points, with a search for the band edges over many further k-points): 27 s on 16 vCPUs (AMD EPYC).", "Together these used 15 vCPU-minutes.", "Of these, the runs added for a study of the band edges with spin–orbit coupling (methods run: r²SCAN+SOC) used 7.2 vCPU-minutes.", "A calculation may also rest on runs that weren't added for it."]}}